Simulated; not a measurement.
{"formula": "EuAsO2Br", "space_group": "P2_1/m", "property": "refractive index and optical absorption", "method": {"name": "r²SCAN by independent particles, moved to HSE06's gap, without excitons, local fields, phonons or spin–orbit coupling", "program": "dft", "known_error": "We have no test on magnets, and in our tests on 54 other crystals with direct gaps over 1.2 eV, it missed the refractive index measured below the gap by 3% on average."}, "notes": ["The onsets share the error of HSE06's gap. In our tests on three rock-salt chalcogenides of divalent europium, HSE06's gap was 1 to 1.5 eV narrower than the measured one, and we have no test on its other compounds.", "Coordinates of k are in the reciprocal axes of the conventional cell.", "The remaining notes are on the crystal's structure and ground state.", "r²SCAN can make the volume of a compound of divalent Eu 5% too small.", "r²SCAN puts europium's filled 4f states too high, so the real gap may be much wider than r²SCAN's.", "r²SCAN can choose the wrong magnetic order, or give one to a crystal that really has none."], "caution": "Some of these results are doubtful; see the notes after them.", "values": {"refractive_index_at_long_wavelengths": 2.01, "electronic_permittivity": 4.03, "refractive_index_at_589_nm": 2.16, "refractive_index_at_589_nm_by_polarisation": {"nearly perpendicular to the bc plane": 2.04, "at 6° from c": 2.18, "along b": 2.26}, "birefringence_at_long_wavelengths": 0.147, "birefringence_at_589_nm": 0.213, "abbe_number": null, "onset_of_direct_absorption_at_1_per_μm_eV": 2.45, "onset_above_band_gap_eV": 0.03, "onset_of_direct_absorption_at_10_per_μm_eV": 2.56, "direct_absorption_at_589_nm_per_μm": 0, "efficiency_of_an_ideal_solar_cell_0.5_μm_thick_by_direct_absorption_percent": 13.4}, "structure": {"cell": {"a": 7.112, "b": 4.164, "c": 7.175, "beta": 103.66}, "sites": [["Eu", "2e", 0.1945, 0.25, 0.4242], ["As", "2e", 0.1254, 0.25, 0.9141], ["O", "2e", 0.9511, 0.25, 0.0668], ["O", "2e", 0.9873, 0.25, 0.6755], ["Br", "2e", 0.5727, 0.25, 0.2934]], "relaxed_in": "r²SCAN", "starting_structure": "a calculated one from the Open Quantum Materials Database"}, "ground_state": {"method": "r²SCAN", "program": "dft", "energy_above_hull_meV_per_atom": 78, "magnetic_order": "ferromagnetic", "kind_of_order_is_decided_in_this_method": false}, "notes_on_the_results": {"notes": ["Every transition is moved up by 1.87 eV, which makes the least direct gap 2.45 eV, as in HSE06. The band gap in HSE06 is 2.42 eV, and without phonons nothing is absorbed between the two.", "The transition across r²SCAN's least direct gap, at a point near k = (0.39, 0.36, −0.59), is weak: its Kane energy 2|p|²/m is 0.03 eV, as a mean over polarisations. That is summed over the 2 transitions within about 0.03 eV of the lowest. No transition at that point up to 3.0 eV higher has a mean Kane energy of 1 eV.", "The polarisations' onsets lie close together: their spread, from where one reaches 1 per μm to where all do, is 0.05 eV.", "Up to 9 eV, the mean ε₂, smoothed by 0.1 eV, has peaks of 2.0 at 2.7 eV, 1.6 at 3.6 eV, 2.9 at 6.5 eV and 5.1 at 8.4 eV.", "The mean index rises by 0.3693 from 656 to 486 nm, for an Abbe number of 3.1, which doesn't count, since the crystal absorbs at or near those wavelengths.", "Sunlight (AM1.5G) offers 7.2 mA/cm² above the band gap of 2.42 eV, of which a film 500 nm thick on a mirror, with no reflection at its front, absorbs 6.8. With only the radiative loss of a perfect absorber with that gap, a film's efficiency would be 13.4%. That is as uncertain as the absorption near the edge.", "The shift exceeds the gap that it corrects, so the strength of the absorption near the edge is uncertain. Where that absorption is strong, the index is uncertain too, even at long wavelengths. In a magnet one shift for all transitions is crude, and those within an ion's own shell, which colour many such crystals, are missing. Local fields, which are strong in a molecule or a molecular ion, would lower the index most along its bonds, and can halve the birefringence. r²SCAN misplaces the f levels of Eu, so the transitions from or to them are unreliable.", "The remaining notes are on the crystal's structure and ground state.", "The magnetic order is undecided, since the lowest states are too close to rank with confidence."]}, "run_times": {"this_property": ["HSE06 single point with band energies (10 atoms, 45 k-points, bands at 10 k-points, spin-polarised): 73 s on 16 vCPUs (Intel Xeon).", "r²SCAN single point with independent-particle optics (10 atoms, 224 k-points, 112-point k-mesh for the optics, 122 bands, k·p interpolation between the k-points, spin-polarised): 28 s on 16 vCPUs (AMD EPYC).", "r²SCAN single point with independent-particle optics (10 atoms, 224 k-points, 1 k-point for the optics, 39 empty bands, spin-polarised): 54 s on 16 vCPUs (Intel Xeon).", "Together these used 41 vCPU-minutes."]}}